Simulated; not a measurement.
{"formula": "Cs2Cd3Br8", "space_group": "C2/m", "property": "electric field gradients and quadrupole couplings", "method": {"name": "r²SCAN+rVV10", "program": "dft", "known_error": "In our tests on 74 crystals, 83 quadrupole couplings of various elements lay typically 10% from the measured ones, and within 25% four times in five, though small ones can be far off."}, "notes": ["The gradients are for atoms at rest. Vzz is the tensor's principal value of largest size. A coupling is the size of eQVzz/h, for the isotope's tabulated quadrupole moment Q (Stone, IAEA, INDC(NDS)-0833, 2021). A site's number counts its element's sites in the structure's order.", "The remaining notes are on the crystal's structure and ground state.", "The gap of a halide in r²SCAN+rVV10 is typically 25 to 35% too narrow, by our tests."], "values": {"sites": {"Cs": {"Vzz_1e21_V_per_m2": -9.31, "asymmetry": 0.28, "isotope": "133Cs", "quadrupole_coupling_size_MHz": 0.772, "highest_NQR_line_MHz": 0.164}, "Cd1": {"Vzz_1e21_V_per_m2": 5.07, "asymmetry": 0.08}, "Cd2": {"Vzz_1e21_V_per_m2": -2.24, "asymmetry": 0.44}, "Br1": {"Vzz_1e21_V_per_m2": -3.8, "asymmetry": 0.27, "Vzz_axis": "at 52° to its shortest bond (to Cd)", "isotope": "79Br", "quadrupole_coupling_size_MHz": 28.3, "highest_NQR_line_MHz": 14.3}, "Br2": {"Vzz_1e21_V_per_m2": -19.1, "asymmetry": 0.24, "Vzz_axis": "at 88° to its shortest bond (to Cd)", "isotope": "79Br", "quadrupole_coupling_size_MHz": 143, "highest_NQR_line_MHz": 72.2}, "Br3": {"Vzz_1e21_V_per_m2": -17.5, "asymmetry": 0.36, "Vzz_axis": "at 87° to its shortest bond (to Cd)", "isotope": "79Br", "quadrupole_coupling_size_MHz": 131, "highest_NQR_line_MHz": 66.9}}}, "structure": {"cell": {"a": 17.21, "b": 8.149, "c": 7.131, "beta": 106.63}, "sites": [["Cs", "4i", 0.2593, 0, 0.8289], ["Cd", "2a", 0, 0, 0], ["Cd", "4h", 0, 0.2591, 0.5], ["Br", "4i", 0.0945, 0, 0.3965], ["Br", "4i", 0.3956, 0, 0.5478], ["Br", "8j", 0.09, 0.2382, 0.8874]], "relaxed_in": "r²SCAN+rVV10", "starting_structure": "a calculated one from the Alexandria database"}, "ground_state": {"method": "r²SCAN+rVV10", "program": "dft", "energy_above_hull_meV_per_atom": 57, "magnetic_order": "none"}, "notes_on_the_results": {"notes": ["By Löwdin's projections, Br1's p orbital along the axis of Vzz holds 1.87 electrons, and the two across it 1.87 each on average; Br2's p orbital along the axis of Vzz holds 1.95 electrons, and the two across it 1.83 each on average; Br3's p orbital along the axis of Vzz holds 1.92 electrons, and the two across it 1.82 each on average. These counts move charge from anions to cations, so they compare only between sites with like neighbours, and to about 0.03 electron. In our tests an imbalance of under 0.2 electron followed the gradient poorly."]}, "run_times": {"this_property": ["r²SCAN+rVV10 single point with electric field gradients (13 atoms, 84 k-points): 14 s on 16 vCPUs (Intel Xeon).", "r²SCAN+rVV10 single point (13 atoms, 84 k-points): 17 s on 16 vCPUs (Intel Xeon).", "Together these used 8.3 vCPU-minutes."]}}